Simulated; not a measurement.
{"formula": "VNi15Sn4", "space_group": "P4/mmm", "property": "magnetic ground state among collinear orders", "method": {"name": "r²SCAN", "program": "dft", "known_error": "On metals of V to Ni other than oxides and halides in our tests, it told rightly whether a magnet has a net moment or is an antiferromagnet in 82 of 96, made strong magnets' net moments 14% too large on average, and gave moments to 13 of 22 that have no magnetic order. Its competing phases and elements may have used any of our builds. Put on one zero, their energies agreed within 0.13 meV per atom in nine of ten, but about one magnetic run in fifty ended in another state."}, "notes": ["The values leave out spin–orbit coupling."], "values": {"magnetic_order": "none", "kind_of_order_is_decided_in_this_method": true, "net_moment_μB_per_formula_unit": 0.0}, "structure": {"cell": {"a": 3.662, "c": 18.187}, "sites": [["V", "1a", 0, 0, 0], ["Ni", "1c", 0.5, 0.5, 0], ["Ni", "2e", 0, 0.5, 0.5], ["Ni", "2h", 0.5, 0.5, 0.1928], ["Ni", "2h", 0.5, 0.5, 0.3973], ["Ni", "4i", 0, 0.5, 0.0896], ["Ni", "4i", 0, 0.5, 0.2956], ["Sn", "2g", 0, 0, 0.1948], ["Sn", "2g", 0, 0, 0.3984]], "relaxed_in": "r²SCAN", "starting_structure": "a calculated one from the Alexandria database"}, "ground_state": {"method": "r²SCAN", "program": "dft", "energy_above_hull_meV_per_atom": 4}, "notes_on_the_results": {"notes": ["No lower state came from starting with parallel spins."]}}